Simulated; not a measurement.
{"formula": "NaClO3", "space_group": "P2_13", "property": "relaxed structure and ground state", "method": {"name": "AM05", "program": "VASP 6.6.1", "in_general": "The crystal is relaxed with density functional theory in VASP, a plane-wave PAW code, using AM05, a GGA functional, with spin. DFT starts from a learned potential's guess (PET-MAD or PET-OMat) where that lies near the starting structure, and from the starting structure too where the guess goes far. A few collinear magnetic orders are tried wherever a moment survives, and the relaxation keeps the starting symmetry unless such an order lowers it. All this is at 0 K, for perfectly ordered crystals, without zero-point energy, spin–orbit coupling, a Hubbard U or long-range dispersion forces. VASP gives the energies, forces and stresses, and our own optimiser moves the atoms and the cell, with the stress corrected for the finite cutoff."}, "values": {"volume_Å3_per_atom": 14.99, "density_g_per_cm3": 2.36, "band_gap_eV": 5.72, "least_direct_gap_eV": 5.72, "magnetic_order": "none"}, "structure": {"cell": {"a": 6.693}, "sites": [["Na", "4a", 0.0674, 0.0674, 0.0674], ["Cl", "4a", 0.4185, 0.4185, 0.4185], ["O", "12b", 0.0022, 0.1945, 0.4068]], "relaxed_in": "AM05", "starting_structure": "a measured one from the Crystallography Open Database", "before_relaxation": {"space_group": "P2_13", "cell": {"a": 6.57}, "sites": [["Na", "4a", 0.064, 0.064, 0.064], ["Cl", "4a", 0.417, 0.417, 0.417], ["O", "12b", 0, 0.197, 0.408]]}}, "measured": ["Measured at an unlisted temperature: a = 6.570 Å (Zeitschrift für Kristallographie 71, 517, 1929; COD 1010216). Cells that old were often given in kX units, and so may be 0.2% too short. The relaxed volume is 5.7% larger. In the measured cell, the relaxed fractional coordinates put every atom within 0.04 Å of its measured place."], "notes_on_the_results": {"notes": ["Relaxed NaClO₃: space group P2_13, 20 atoms in the primitive cell, 14.99 Å³ per atom, 2.36 g/cm³", "Neighbours: Na has 6 O (3 at 2.46 and 3 at 2.54 Å) [NaO₆ octahedron, angles 84 to 104°]. Cl has 3 O at 1.50 Å. O has 1 Cl at 1.50 Å and 2 Na at 2.46 and 2.54 Å.", "Elemental Cl couldn't be calculated in AM05, so there is no formation energy.", "Elemental O couldn't be calculated in AM05, so there is no formation energy.", "Magnetism: no moments survive from a start with parallel spins.", "Band gap (AM05): 5.72 eV, direct, at a point near k = (0.4, 0, 0). Here k is in the reciprocal axes of the conventional cell."]}, "run_times": {"this_calculation": ["VASP, AM05 single point, 2 runs (20 atoms): 29 s (3×3×3 k-mesh, spin-polarised, light settings) and 35 s (5×5×5 k-mesh) on 32 vCPUs (AMD EPYC).", "The learned potential PET-OMat, finite-difference Hessian to precondition DFT's relaxation (20 atoms): 8 s on 4 vCPUs (AMD EPYC).", "VASP, AM05 relaxation (20 atoms, 3×3×3 k-mesh, 6 steps): 84 s on 32 vCPUs (AMD EPYC).", "VASP, AM05 single point with band energies (20 atoms, 32 k-points, bands at 45 k-points): 71 s on 32 vCPUs (AMD EPYC).", "Together these used 2.0 vCPU-hours."]}}